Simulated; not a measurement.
{"material": "amorphous SiO₂/largely crystalline HfO₂ with an oxide layer of 75% Sn and 25% La", "family": "dipole layers between amorphous silica and largely crystalline hafnia", "design": {"dopant": "Sn", "codopant": "La", "share": 25}, "added_cations_1e14_per_cm2": {"La": 1.81, "Sn": 5.44}, "method": "Learned potentials made this structure. NEP89 quenched the two films, and PET-MAD relaxed them, and then, with every mass set to 25 u, melted the middle of the stack at 5000 K, held it at 3200 K for 4.5 ps, cooled it to 1400 K in 9 ps and then to 100 K, and relaxed it. r²SCAN at 500 eV (PAW, Γ point, dipole correction) then relaxed it for up to 12 steps, towards 0.12 eV/Å. Atoms tagged 0 stayed where the potentials put them, and those tagged 2 moved as one body. The undoped stacks' and crystalline oxides' values were calculated beforehand in the DFT code, with the same PAW files. A threshold shift is the vacuum step of a blank, which is the same stack with a layer of HfO₂, less this stack's.", "check_against_measurements": "This method missed its check: for six elements, differences between mean shifts were 0.32 V off, where 0.25 was allowed and predicting no change gives 0.44. That supports a large change's direction, and not its size. The other quantities are unchecked. No measured shift was compared for Sn.", "limits": "There is no silicon channel, gate metal or fixed charge, and the layer was put at the interface by hand. The potentials have no explicit long-range electrostatics. PET-MAD's energies favour large dipoles more than r²SCAN's do, so it probably exaggerates differences between layers. The slab's free faces can set its gap. The melt's height is fixed by an assumed volume for each oxide, which the added thickness mostly repeats.", "note": "This is one small glass. Its step scatters from glass to glass by 0.6 to 1.2 V, depending on the layer, so only the mean of many is a prediction. A state's shares are as the DFT code divides it among the atoms, and another division would give other shares.", "zero_of_the_shifts": "The blank only adds HfO₂ to HfO₂, which should shift nothing, yet its vacuum step lies 0.26 ± 0.05 V from that of the stack with no layer, for an unknown cause. So the zero of these shifts is unsure by about that much, and those from the blank were mostly more negative than the measured ones. This layer's mean shift is negative from the blank and positive from the stack with no layer, so the calculation doesn't show which way it moves a threshold.", "threshold_shift_of_all_cells_V": {"mean": -0.218, "standard_error": 0.074, "cells": 124, "mean_from_the_stack_with_no_layer": 0.048}, "r2SCAN": {"vacuum_step_hafnia_less_silica_eV": -1.713, "slab_gap_eV": 3.306, "highest_filled_state_shares": {"O": 0.96, "Si": 0.0, "Hf": 0.03, "La": 0.0, "Sn": 0.0}, "lowest_empty_state_shares": {"O": 0.62, "Si": 0.02, "Hf": 0.05, "La": 0.01, "Sn": 0.3}, "threshold_shift_V": 0.298, "largest_force_left_eV_per_angstrom": 0.093, "dopants": {"La": {"effective_coordination_number": 4.53, "oxygen_bond_angstrom": 2.419, "share_of_its_oxygens_on_Si": 0.33, "share_of_its_oxygens_on_Hf": 0.5}, "Sn": {"effective_coordination_number": 5.12, "oxygen_bond_angstrom": 2.041, "share_of_its_oxygens_on_Si": 0.12, "share_of_its_oxygens_on_Hf": 0.77}}, "Si_O_Si_bridges": 44, "oxygens_on_one_Si": 8, "O_O_bonds": 0}, "structure_from_the_learned_potentials": {"cell_angstrom": [10.5, 10.5, 29.0], "elements": "O O O O O Si Si O Si Si Si O Si Si O O O Si O Si Si O O Si Si Si O O O O O Si O O O O O O O O Si O O O Si O O O O O O O O Si O O O Si Si O Si Si Si O Si O Si O O O O O Hf O O O Hf O Hf O O O O O O O Hf O O O Hf Hf O O O O Hf O O O O O O Hf Hf O Hf O Hf O O Hf O O Hf Hf O O Hf O Hf O Hf O Hf O Hf O O Hf O Hf O O Hf O O O O O O O Hf Hf O O La O La O Sn O Sn O Sn Sn O O Sn O O Sn O O O O O", "tags": "10101100000011110010110100110001001100111010000101011100101101001011011021122222121211221221222121211111111222211122211221121112221212122121121111111111111111111111111", "positions_angstrom": [[0.202, 7.237, 10.698], [6.463, 9.793, 5.065], [8.399, 5.909, 12.228], [7.145, 3.904, 5.446], [5.971, 5.128, 12.4], [9.439, 0.67, 8.87], [5.062, 9.721, 5.903], [4.737, 3.018, 5.989], [2.286, 0.317, 5.982], [1.471, 7.931, 7.251], [6.609, 5.971, 8.338], [3.157, 4.156, 7.719], [1.379, 6.127, 10.998], [8.991, 6.175, 13.784], [1.44, 8.272, 8.819], [0.964, 4.751, 11.779], [5.326, 6.929, 7.963], [5.747, 4.28, 6.18], [2.473, 6.822, 11.986], [3.699, 2.698, 7.178], [0.669, 8.735, 10.148], [4.549, 3.742, 10.836], [3.79, 0.089, 5.346], [4.906, 3.902, 12.422], [8.681, 3.822, 6.013], [6.807, 9.943, 8.332], [10.076, 9.89, 9.708], [4.217, 8.773, 11.372], [4.597, 8.189, 5.793], [6.177, 4.528, 7.731], [0.676, 4.201, 8.357], [4.104, 2.419, 9.941], [8.748, 3.639, 7.633], [8.982, 10.395, 5.126], [0.109, 6.15, 13.857], [6.802, 5.919, 9.949], [1.889, 9.407, 6.694], [8.011, 6.479, 7.617], [9.896, 2.082, 9.564], [7.805, 0.632, 8.858], [2.144, 4.198, 8.975], [4.516, 2.015, 8.397], [6.704, 5.909, 19.767], [9.978, 0.842, 7.342], [9.97, 1.032, 5.726], [5.452, 10.163, 7.442], [8.366, 7.775, 5.303], [2.498, 2.818, 9.817], [2.732, 6.909, 6.999], [1.678, 9.264, 11.315], [0.962, 0.732, 5.118], [2.885, 8.584, 13.754], [0.609, 3.041, 13.802], [2.84, 8.433, 12.173], [9.45, 2.54, 5.366], [2.49, 1.681, 6.856], [6.538, 7.699, 11.851], [7.912, 9.303, 5.644], [5.81, 9.018, 11.253], [6.322, 9.196, 9.7], [9.066, 6.73, 6.357], [6.916, 6.169, 11.551], [4.341, 6.862, 6.654], [4.889, 5.607, 5.749], [6.08, 1.363, 11.85], [9.337, 5.275, 5.676], [9.746, 3.619, 8.896], [4.821, 1.232, 10.765], [0.046, 7.358, 6.688], [2.255, 5.612, 9.732], [9.214, 4.445, 10.132], [7.828, 9.237, 7.277], [9.616, 9.437, 22.395], [4.154, 9.361, 20.262], [6.536, 7.75, 18.055], [0.229, 0.687, 22.116], [6.948, 7.686, 23.486], [5.796, 2.436, 23.925], [4.357, 2.435, 22.406], [2.988, 9.428, 23.868], [3.885, 7.411, 18.031], [0.544, 5.937, 23.931], [9.258, 7.816, 18.417], [5.797, 5.94, 23.925], [9.437, 2.469, 20.252], [9.828, 0.702, 18.385], [6.949, 4.187, 23.491], [2.987, 5.931, 23.879], [1.783, 2.214, 19.625], [0.23, 4.185, 22.119], [9.614, 2.437, 22.398], [2.947, 7.788, 19.786], [2.951, 0.685, 21.92], [5.477, 4.185, 22.11], [2.988, 2.427, 23.884], [2.114, 10.29, 17.925], [9.615, 5.937, 22.394], [5.354, 5.751, 16.086], [0.545, 2.434, 23.935], [6.89, 9.648, 19.612], [4.239, 2.549, 20.222], [9.691, 5.814, 16.609], [1.585, 9.444, 20.162], [5.562, 2.516, 18.481], [7.934, 4.25, 19.858], [4.427, 0.814, 18.362], [3.232, 0.886, 16.541], [5.478, 7.683, 22.1], [4.36, 5.933, 22.405], [2.954, 7.673, 21.92], [8.236, 2.44, 23.863], [7.809, 7.836, 19.757], [4.525, 2.499, 16.255], [4.416, 9.734, 16.307], [1.697, 7.682, 23.505], [1.695, 4.182, 23.511], [8.204, 4.187, 21.906], [3.757, 5.906, 20.271], [0.192, 2.594, 18.399], [8.204, 0.691, 21.906], [6.945, 0.687, 23.489], [9.332, 5.934, 20.25], [0.234, 9.337, 18.611], [8.236, 9.437, 23.856], [8.474, 4.296, 16.423], [6.848, 4.12, 17.789], [9.086, 9.193, 15.381], [2.952, 4.174, 21.927], [0.546, 9.434, 23.933], [4.361, 9.433, 22.397], [1.314, 7.433, 18.593], [1.697, 0.683, 23.507], [2.346, 5.367, 15.483], [0.232, 7.687, 22.111], [8.172, 0.784, 19.713], [5.797, 9.437, 23.919], [8.236, 5.94, 23.858], [6.951, 1.107, 17.987], [8.206, 7.684, 21.904], [2.047, 0.424, 15.045], [1.221, 4.565, 18.846], [5.475, 0.687, 22.104], [2.918, 0.489, 19.782], [6.028, 9.717, 17.615], [7.486, 9.618, 16.342], [9.571, 2.666, 16.365], [2.541, 8.209, 15.913], [9.298, 4.139, 18.391], [9.179, 3.355, 12.029], [6.254, 10.279, 12.201], [4.031, 4.348, 15.794], [9.615, 0.363, 14.479], [0.443, 1.626, 15.211], [0.213, 8.945, 16.489], [5.414, 6.071, 18.103], [1.576, 4.802, 13.708], [5.469, 2.456, 12.956], [8.382, 4.794, 14.466], [2.9, 4.064, 19.804], [7.484, 2.014, 11.465], [6.867, 2.539, 20.033], [10.376, 6.05, 18.458], [4.189, 4.3, 18.142], [1.575, 2.29, 16.845], [3.7, 4.234, 13.536], [8.539, 7.619, 14.306], [9.331, 9.495, 20.27]]}, "structure_after_r2SCAN": {"cell_angstrom": [10.5, 10.5, 29.0], "elements": "O O O O O Si Si O Si Si Si O Si Si O O O Si O Si Si O O Si Si Si O O O O O Si O O O O O O O O Si O O O Si O O O O O O O O Si O O O Si Si O Si Si Si O Si O Si O O O O O Hf O O O Hf O Hf O O O O O O O Hf O O O Hf Hf O O O O Hf O O O O O O Hf Hf O Hf O Hf O O Hf O O Hf Hf O O Hf O Hf O Hf O Hf O Hf O O Hf O Hf O O Hf O O O O O O O Hf Hf O O La O La O Sn O Sn O Sn Sn O O Sn O O Sn O O O O O", "tags": "10101100000011110010110100110001001100111010000101011100101101001011011021122222121211221221222121211111111222211122211221121112221212122121121111111111111111111111111", "positions_angstrom": [[0.142, 7.303, 10.593], [6.463, 9.793, 5.065], [8.432, 6.239, 12.043], [7.145, 3.904, 5.446], [6.124, 5.108, 12.371], [9.384, 0.72, 8.845], [5.062, 9.721, 5.903], [4.737, 3.018, 5.989], [2.286, 0.317, 5.982], [1.471, 7.931, 7.251], [6.609, 5.971, 8.338], [3.157, 4.156, 7.719], [1.357, 6.242, 10.857], [9.032, 6.571, 13.562], [1.444, 8.33, 8.805], [0.94, 4.896, 11.66], [5.326, 6.929, 7.963], [5.747, 4.28, 6.18], [2.44, 6.958, 11.871], [3.699, 2.698, 7.178], [0.59, 8.805, 10.075], [4.611, 3.82, 10.774], [3.79, 0.089, 5.346], [4.937, 3.994, 12.363], [8.681, 3.822, 6.013], [6.807, 9.943, 8.332], [9.971, 9.912, 9.654], [4.117, 8.95, 11.231], [4.597, 8.189, 5.793], [6.177, 4.528, 7.731], [0.676, 4.201, 8.357], [4.121, 2.48, 9.927], [8.748, 3.639, 7.633], [8.982, 10.395, 5.126], [0.142, 6.55, 13.644], [6.774, 5.969, 9.934], [1.889, 9.407, 6.694], [8.011, 6.479, 7.617], [9.87, 2.106, 9.557], [7.753, 0.692, 8.81], [2.146, 4.236, 8.965], [4.516, 2.015, 8.397], [6.596, 6.424, 19.5], [9.978, 0.842, 7.342], [9.97, 1.032, 5.726], [5.452, 10.163, 7.442], [8.366, 7.775, 5.303], [2.518, 2.887, 9.846], [2.732, 6.909, 6.999], [1.556, 9.376, 11.248], [0.962, 0.732, 5.118], [2.813, 8.792, 13.612], [0.586, 3.433, 13.727], [2.765, 8.587, 12.046], [9.45, 2.54, 5.366], [2.49, 1.681, 6.856], [6.304, 7.729, 11.853], [7.912, 9.303, 5.644], [5.723, 9.102, 11.231], [6.341, 9.237, 9.721], [9.066, 6.73, 6.357], [6.893, 6.281, 11.508], [4.341, 6.862, 6.654], [4.889, 5.607, 5.749], [6.029, 1.424, 11.88], [9.337, 5.275, 5.676], [9.738, 3.635, 8.896], [4.794, 1.296, 10.779], [0.046, 7.358, 6.688], [2.266, 5.699, 9.632], [9.177, 4.484, 10.102], [7.828, 9.237, 7.277], [9.48, 9.971, 22.128], [4.035, 9.879, 19.997], [6.452, 8.264, 17.794], [0.093, 1.221, 21.848], [6.812, 8.22, 23.219], [5.66, 2.971, 23.658], [4.221, 2.969, 22.138], [2.852, 9.962, 23.601], [3.803, 7.907, 17.777], [0.408, 6.471, 23.664], [9.159, 8.328, 18.164], [5.661, 6.474, 23.658], [9.326, 3.007, 19.992], [9.743, 1.229, 18.164], [6.812, 4.721, 23.224], [2.851, 6.465, 23.612], [1.697, 2.745, 19.38], [0.094, 4.719, 21.852], [9.477, 2.971, 22.131], [2.837, 8.314, 19.518], [2.815, 1.219, 21.653], [5.341, 4.719, 21.842], [2.852, 2.961, 23.617], [2.045, 10.736, 17.669], [9.479, 6.471, 22.127], [5.345, 6.219, 15.837], [0.408, 2.968, 23.668], [6.787, 10.164, 19.341], [4.143, 3.098, 19.957], [9.609, 6.299, 16.358], [1.457, 9.957, 19.902], [5.459, 3.016, 18.231], [7.832, 4.754, 19.596], [4.32, 1.318, 18.12], [3.185, 1.348, 16.282], [5.342, 8.217, 21.833], [4.223, 6.467, 22.138], [2.818, 8.207, 21.652], [8.099, 2.974, 23.596], [7.706, 8.353, 19.499], [4.499, 2.966, 16.061], [4.344, 10.213, 16.056], [1.56, 8.216, 23.237], [1.559, 4.716, 23.244], [8.068, 4.721, 21.639], [3.634, 6.433, 20.011], [0.102, 3.117, 18.168], [8.068, 1.225, 21.639], [6.809, 1.221, 23.222], [9.225, 6.463, 19.984], [0.102, 9.86, 18.354], [8.099, 9.971, 23.589], [8.402, 4.754, 16.201], [6.767, 4.604, 17.558], [8.97, 9.682, 15.055], [2.816, 4.708, 21.66], [0.409, 9.968, 23.665], [4.225, 9.967, 22.13], [1.218, 7.958, 18.282], [1.561, 1.217, 23.24], [2.329, 5.776, 15.288], [0.096, 8.221, 21.843], [8.055, 1.305, 19.451], [5.661, 9.971, 23.651], [8.1, 6.475, 23.591], [6.857, 1.612, 17.724], [8.07, 8.219, 21.636], [1.958, 0.796, 14.842], [1.122, 5.093, 18.617], [5.339, 1.221, 21.836], [2.791, 0.99, 19.512], [5.953, 10.222, 17.333], [7.393, 10.115, 16.038], [9.503, 3.123, 16.178], [2.399, 8.682, 15.763], [9.22, 4.661, 18.148], [9.097, 3.506, 12.054], [6.179, 10.33, 12.223], [4.03, 4.813, 15.568], [9.496, 0.887, 14.177], [0.366, 2.005, 15.066], [0.041, 9.536, 16.232], [5.34, 6.586, 17.833], [1.566, 5.166, 13.543], [5.377, 2.53, 12.956], [8.414, 5.197, 14.26], [2.81, 4.595, 19.539], [7.443, 2.065, 11.537], [6.767, 3.044, 19.782], [10.277, 6.571, 18.197], [4.1, 4.826, 17.879], [1.516, 2.724, 16.64], [3.729, 4.501, 13.412], [8.564, 8.031, 14.034], [9.207, 10.011, 20.007]]}, "run_times": ["melt and quench of 2 cells with the learned potential PET-MAD, 64 runs (167 atoms): 2,199 to 6,487 s each on 4 vCPUs (AMD EPYC, Intel Xeon).", "r²SCAN relaxation, 127 runs (167 atoms): 126 to 1,233 s each on 16 vCPUs (AMD EPYC, Intel Xeon).", "HSE06 single point, 4 runs (167 atoms): 661 to 1,401 s each on 16 vCPUs (AMD EPYC, Intel Xeon)."]}